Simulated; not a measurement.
{"formula": "TiSnO3", "space_group": "P2_1/m", "property": "Seebeck coefficient against doping and temperature", "of": {"carriers": "electrons"}, "method": {"name": "Boltzmann equation at a constant relaxation time, on r²SCAN's bands with spin–orbit coupling and without rVV10", "program": "The DFT code and BoltzTraP2 26.3.1", "known_error": "In our only tests with gaps over 1 eV in r²SCAN, on three oxides and TiCoSb, whose gaps reach 2.2 eV, it fell short of all 14 measured coefficients, typically by a third."}, "notes": ["BoltzTraP2 interpolated the bands from 336 k-points that symmetry leaves distinct, and misses further points near the edges by about 1 meV.", "Each mass is that of one parabolic band with as many electrons and the same conductivity or Seebeck coefficient.", "The values without an axis are for grains of all orientations side by side. In so low a symmetry the axes are the conductivity's principal ones, which are found anew at each doping and temperature.", "While one sign of carrier conducts, the coefficient depends on how the relaxation time changes with energy, and not on its length. The second set of values has scattering in proportion to the density of states, which in doped crystals missed measurements by more, nearly always falling short, and sometimes had the wrong sign.", "Doping only moves the Fermi level in the static crystal's bands, which is crude at 10²¹ per cm³. Phonon drag and polarons are left out, and whether the crystal can be so doped or so heated isn't calculated.", "The remaining notes are on the crystal's structure and ground state.", "The gap in r²SCAN+rVV10 is typically 20 to 30% too narrow, by our tests."], "caution": "Some of these results are doubtful; see the notes after them.", "structure": {"cell": {"a": 6.151, "b": 3.658, "c": 6.702, "beta": 111.4}, "sites": [["Ti", "2e", 0.0178, 0.25, 0.1936], ["Sn", "2e", 0.4196, 0.25, 0.7225], ["O", "2e", 0.0532, 0.25, 0.902], ["O", "2e", 0.3091, 0.25, 0.3865], ["O", "2e", 0.8059, 0.25, 0.3269]], "relaxed_in": "r²SCAN+rVV10", "starting_structure": "a calculated one from the Alexandria database"}, "values": {"net_doping_per_cm3": [1e+18, 1e+19, 1e+20, 1e+21], "seebeck_coefficient_microvolt_per_K": {"300 K": [-692, -494, -299, -124], "600 K": [-786, -587, -390, -201], "900 K": [-832, -633, -435, -240]}, "seebeck_coefficient_with_scattering_by_density_of_states_microvolt_per_K": {"300 K": [-638, -440, -248, -82], "600 K": [-724, -526, -329, -140], "900 K": [-776, -578, -380, -187]}, "seebeck_coefficient_by_axis_microvolt_per_K": {"best conducting": {"300 K": [-697, -499, -303, -128], "600 K": [-787, -588, -391, -200], "900 K": [-830, -632, -434, -239]}, "second": {"300 K": [-685, -486, -290, -110], "600 K": [-766, -568, -370, -180], "900 K": [-812, -614, -416, -222]}, "third": {"300 K": [-689, -491, -298, -173], "600 K": [-852, -654, -458, -273], "900 K": [-890, -692, -494, -295]}}, "conductivity_over_relaxation_time_1e18_per_ohm_m_s": {"300 K": [0.0078, 0.078, 0.77, 7.2], "600 K": [0.0066, 0.066, 0.65, 6.1], "900 K": [0.0053, 0.053, 0.53, 5.0]}, "conductivity_over_relaxation_time_by_axis_1e18_per_ohm_m_s": {"best conducting": {"300 K": [0.015, 0.15, 1.4, 14], "600 K": [0.013, 0.13, 1.2, 12], "900 K": [0.01, 0.1, 1.0, 9.5]}, "second": {"300 K": [0.0076, 0.076, 0.75, 6.7], "600 K": [0.0057, 0.057, 0.56, 5.1], "900 K": [0.0042, 0.042, 0.41, 3.8]}, "third": {"300 K": [0.0013, 0.013, 0.12, 1.1], "600 K": [0.0014, 0.014, 0.14, 1.5], "900 K": [0.0016, 0.016, 0.16, 1.6]}}, "fermi_level_above_the_conduction_band_bottom_eV": {"300 K": [-0.15, -0.08, -0.02, 0.06], "600 K": [-0.35, -0.23, -0.11, 0.03], "900 K": [-0.58, -0.4, -0.22, -0.03]}, "conductivity_mass_in_electron_masses": {"300 K": [3.6, 3.6, 3.6, 3.9], "600 K": [4.3, 4.3, 4.3, 4.6], "900 K": [5.3, 5.3, 5.4, 5.7]}, "seebeck_mass_in_electron_masses": {"300 K": [4.7, 4.7, 4.7, 4.7], "600 K": [4.8, 4.8, 4.8, 4.8], "900 K": [4.6, 4.6, 4.6, 4.5]}, "highest_power_factor_over_relaxation_time_1e10_W_per_m_K2_s": {"300 K": 11, "600 K": 25, "900 K": 29}, "doping_at_that_power_factor_per_cm3": {"300 K": 8e+20, "600 K": 1e+21, "900 K": 1e+21}, "seebeck_coefficient_at_that_power_factor_microvolt_per_K": {"300 K": -142, "600 K": -201, "900 K": -240}, "gap_of_these_bands_eV": 2.22}, "ground_state": {"method": "r²SCAN+rVV10", "program": "dft", "energy_above_hull_meV_per_atom": 68, "magnetic_order": "none"}, "notes_on_the_results": {"notes": ["The bands have a gap of 2.22 eV, against a gap of 2.23 eV without spin–orbit coupling.", "Within 0.3 eV of their bottom, the conduction bands have minima at the zone-boundary point k = (0.5, 0, −0.5) (one valley) and at the zone-boundary point k = (0.5, 0.5, −0.5) (one valley, shared by 2 bands, 0.14 eV higher). Here k is in the reciprocal axes of the conventional cell. Valleys with a barrier of under 15 meV between them count as one.", "The highest power factor is sought among the dopings of 10¹⁷ to 10²¹ per cm³ that give the coefficient the carriers' own sign, and leave the Fermi level within 0.5 eV of the gap. At 600 and 900 K it is still rising at one of those limits.", "The remaining notes are on the crystal's structure and ground state.", "Another structure of this formula, one from the Materials Project in space group R-3, lies 41 meV per atom below the crystal."]}, "run_times": {"this_property": ["r²SCAN single point, 2 runs (10 atoms): 5 s (80 k-points) and 7 s (270 k-points) on 4 vCPUs (AMD EPYC).", "r²SCAN single point with band energies, 2 runs (10 atoms, 80 k-points): 5 s (bands at 19 k-points) and 9 s (bands at 138 k-points) on 4 vCPUs (AMD EPYC).", "r²SCAN+SOC single point with band energies, 3 runs (10 atoms, 80 k-points): from 10 s (bands at 44 k-points) to 26 s (bands at 252 k-points) on 16 vCPUs (AMD EPYC), summing to 50 s.", "BoltzTraP2, band interpolation and Boltzmann transport (10 atoms, 8 bands, 336 irreducible k-points): 9 s on 4 vCPUs (Intel Xeon).", "BoltzTraP2, band interpolation and search for valleys (10 atoms, 8 bands, 336 irreducible k-points): 5 s on 4 vCPUs (Intel Xeon).", "Together these used 16 vCPU-minutes."]}}